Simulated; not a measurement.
{"series": "a molecule that takes the H off one passivated site (at H119, a dangling bond on Si, backed by three Si (a centre of the Pb family)) in a stack of Si₂N₂O on Si(001), by the molecule", "what_changes": "the molecule", "about": "These values are gathered from the members' own records, and the series may have further members that aren't given here. A pair of members is compared in the methods that have both. The methods disagree on it if two put it in opposite orders, each by more than any stated margin, and it's otherwise too close to tell if one is within that margin. Signs are counted likewise. A percentage is null where the mean size is within the margin. Agreement between methods doesn't show that they're right.", "quantities": [{"quantity": "the barrier from the start, in eV", "methods_and_checks": [{"for": ["HF"], "about": "Plane-wave PAW DFT, with waves that fade out about a cutoff of 510 eV and end at 561, the one k-point (¼, ¼, ¼) and 0.01 eV of Gaussian smearing. A learned potential proposed each route, and r²SCAN and HSE06 each relaxed its ends and its elastic band, unless a member's note says otherwise. The other hybrids are single points on HSE06's path, and the other functionals on r²SCAN's. Each member has its own lowest route, so the partner atoms can differ, as well as what the series changes. A route has a start and an end. Each is this route's own local minimum, with the reactants or the products side by side, and their lowest form can lie well under it. A site alone was relaxed once from the clean stack's structure, with no search for lower forms. Against 10 measured activation energies of H₂'s reaction with dangling bonds and of the H's loss, with zero-point terms, HSE06 was 0.35 eV off on average (16% of their size). That missed our marks, but beat predicting no change between like cases. The others' mean misses were: HISS 0.36 eV (17%), r²SCAN 0.39 eV (18%). At the Si and Ge of a channel, its barriers counted from H₂ in the gas were on average 0.33 eV too low (21%), and its energies to free an H atom 0.48 eV too high (18%). Some of the measured barriers count from H₂ dissolved in the oxide, which could move that first error by 0.1 eV (6%) either way. Those are all in Si, SiGe, SiC or SiO₂, and no other material's, passivant's or step's energy was checked."}, {"for": ["H₂", "H₂O"], "about": "Plane-wave PAW DFT, with waves that fade out about a cutoff of 510 eV and end at 561, the one k-point (¼, ¼, ¼) and 0.01 eV of Gaussian smearing. A learned potential proposed each route, and r²SCAN and HSE06 each relaxed its ends and its elastic band, unless a member's note says otherwise. The other hybrids are single points on HSE06's path, and the other functionals on r²SCAN's. Each member has its own lowest route, so the partner atoms can differ, as well as what the series changes. A route has a start and an end. Each is this route's own local minimum, with the reactants or the products side by side, and their lowest form can lie well under it. Against 10 measured activation energies of H₂'s reaction with dangling bonds and of the H's loss, with zero-point terms, HSE06 was 0.35 eV off on average (16% of their size). That missed our marks, but beat predicting no change between like cases. The others' mean misses were: HISS 0.36 eV (17%), r²SCAN 0.39 eV (18%). At the Si and Ge of a channel, its barriers counted from H₂ in the gas were on average 0.33 eV too low (21%), and its energies to free an H atom 0.48 eV too high (18%). Some of the measured barriers count from H₂ dissolved in the oxide, which could move that first error by 0.1 eV (6%) either way. Those are all in Si, SiGe, SiC or SiO₂, and no other material's, passivant's or step's energy was checked."}], "members": [{"member": "HF", "note": "In HSE06 and r²SCAN the program warned that an end may lie above its minimum, which would make the barrier from it too low. In HSE06 the path passes a well of at least 0.20 eV, so it is more than one step, and only one of its tops was climbed. In HSE06 the path dips at least 0.20 eV under its start on that side of the top, so the barrier from that dip is higher.", "HSE06": 0.43, "HISS": 0.5, "r²SCAN": 0.33, "r²SCAN+rVV10": 0.34, "RPBE": 0.2}, {"member": "H₂", "HSE06": 2.41, "HISS": 2.62, "r²SCAN": 2.38, "r²SCAN+rVV10": 2.37, "RPBE": 2.28}, {"member": "H₂O", "note": "In HSE06 and r²SCAN the step between the relaxed ends differs from its name, as Si118–O246 also breaks.", "HSE06": 2.09, "HISS": 2.27, "r²SCAN": 2.06, "r²SCAN+rVV10": 2.05, "RPBE": 1.93}], "agreement": {"margin": 0.05, "all methods": {"on_each_member's_sign": {"agree": 3, "disagree": 0}, "on_each_pair's_order": {"agree": 3, "disagree": 0}}, "HISS against HSE06": {"on_each_member's_sign": {"agree": 3, "disagree": 0}, "on_each_pair's_order": {"agree": 3, "disagree": 0}, "mean_difference": 0.153, "mean_absolute_difference_as_percent_of_the_mean_size": 9.3, "mean_absolute_difference_in_changes_between_members_as_percent_of_their_mean_size": 7.1}, "r²SCAN against HSE06": {"on_each_member's_sign": {"agree": 3, "disagree": 0}, "on_each_pair's_order": {"agree": 3, "disagree": 0}, "mean_difference": -0.0533, "mean_absolute_difference_as_percent_of_the_mean_size": 3.2, "mean_absolute_difference_in_changes_between_members_as_percent_of_their_mean_size": 3.5}, "r²SCAN+rVV10 against HSE06": {"on_each_member's_sign": {"agree": 3, "disagree": 0}, "on_each_pair's_order": {"agree": 3, "disagree": 0}, "mean_difference": -0.0567, "mean_absolute_difference_as_percent_of_the_mean_size": 3.4, "mean_absolute_difference_in_changes_between_members_as_percent_of_their_mean_size": 2.5}, "RPBE against HSE06": {"on_each_member's_sign": {"agree": 3, "disagree": 0}, "on_each_pair's_order": {"agree": 3, "disagree": 0}, "mean_difference": -0.173, "mean_absolute_difference_as_percent_of_the_mean_size": 10.5, "mean_absolute_difference_in_changes_between_members_as_percent_of_their_mean_size": 5.1}}}, {"quantity": "the reverse barrier, in eV", "methods_and_checks": [{"for": ["HF"], "about": "Plane-wave PAW DFT, with waves that fade out about a cutoff of 510 eV and end at 561, the one k-point (¼, ¼, ¼) and 0.01 eV of Gaussian smearing. A learned potential proposed each route, and r²SCAN and HSE06 each relaxed its ends and its elastic band, unless a member's note says otherwise. The other hybrids are single points on HSE06's path, and the other functionals on r²SCAN's. Each member has its own lowest route, so the partner atoms can differ, as well as what the series changes. A route has a start and an end. Each is this route's own local minimum, with the reactants or the products side by side, and their lowest form can lie well under it. A site alone was relaxed once from the clean stack's structure, with no search for lower forms. Against 10 measured activation energies of H₂'s reaction with dangling bonds and of the H's loss, with zero-point terms, HSE06 was 0.35 eV off on average (16% of their size). That missed our marks, but beat predicting no change between like cases. The others' mean misses were: HISS 0.36 eV (17%), r²SCAN 0.39 eV (18%). At the Si and Ge of a channel, its barriers counted from H₂ in the gas were on average 0.33 eV too low (21%), and its energies to free an H atom 0.48 eV too high (18%). Some of the measured barriers count from H₂ dissolved in the oxide, which could move that first error by 0.1 eV (6%) either way. Those are all in Si, SiGe, SiC or SiO₂, and no other material's, passivant's or step's energy was checked."}, {"for": ["H₂", "H₂O"], "about": "Plane-wave PAW DFT, with waves that fade out about a cutoff of 510 eV and end at 561, the one k-point (¼, ¼, ¼) and 0.01 eV of Gaussian smearing. A learned potential proposed each route, and r²SCAN and HSE06 each relaxed its ends and its elastic band, unless a member's note says otherwise. The other hybrids are single points on HSE06's path, and the other functionals on r²SCAN's. Each member has its own lowest route, so the partner atoms can differ, as well as what the series changes. A route has a start and an end. Each is this route's own local minimum, with the reactants or the products side by side, and their lowest form can lie well under it. Against 10 measured activation energies of H₂'s reaction with dangling bonds and of the H's loss, with zero-point terms, HSE06 was 0.35 eV off on average (16% of their size). That missed our marks, but beat predicting no change between like cases. The others' mean misses were: HISS 0.36 eV (17%), r²SCAN 0.39 eV (18%). At the Si and Ge of a channel, its barriers counted from H₂ in the gas were on average 0.33 eV too low (21%), and its energies to free an H atom 0.48 eV too high (18%). Some of the measured barriers count from H₂ dissolved in the oxide, which could move that first error by 0.1 eV (6%) either way. Those are all in Si, SiGe, SiC or SiO₂, and no other material's, passivant's or step's energy was checked."}], "members": [{"member": "HF", "note": "In HSE06 and r²SCAN the program warned that an end may lie above its minimum, which would make the barrier from it too low. In HSE06 the path passes a well of at least 0.20 eV, so it is more than one step, and only one of its tops was climbed. In HSE06 the path dips at least 0.20 eV under its start on that side of the top, so the barrier from that dip is higher.", "HSE06": 1.26, "HISS": 1.41, "r²SCAN": 1.24, "r²SCAN+rVV10": 1.24, "RPBE": 1.02}, {"member": "H₂", "HSE06": 2.51, "HISS": 2.74, "r²SCAN": 2.48, "r²SCAN+rVV10": 2.47, "RPBE": 2.32}, {"member": "H₂O", "note": "In HSE06 and r²SCAN the step between the relaxed ends differs from its name, as Si118–O246 also breaks.", "HSE06": 2.2, "HISS": 2.4, "r²SCAN": 2.29, "r²SCAN+rVV10": 2.29, "RPBE": 2.14}], "agreement": {"margin": 0.05, "all methods": {"on_each_member's_sign": {"agree": 3, "disagree": 0}, "on_each_pair's_order": {"agree": 3, "disagree": 0}}, "HISS against HSE06": {"on_each_member's_sign": {"agree": 3, "disagree": 0}, "on_each_pair's_order": {"agree": 3, "disagree": 0}, "mean_difference": 0.193, "mean_absolute_difference_as_percent_of_the_mean_size": 9.7, "mean_absolute_difference_in_changes_between_members_as_percent_of_their_mean_size": 6.4}, "r²SCAN against HSE06": {"on_each_member's_sign": {"agree": 3, "disagree": 0}, "on_each_pair's_order": {"agree": 3, "disagree": 0}, "mean_difference": 0.0133, "mean_absolute_difference_as_percent_of_the_mean_size": 2.3, "mean_absolute_difference_in_changes_between_members_as_percent_of_their_mean_size": 9.6}, "r²SCAN+rVV10 against HSE06": {"on_each_member's_sign": {"agree": 3, "disagree": 0}, "on_each_pair's_order": {"agree": 3, "disagree": 0}, "mean_difference": 0.01, "mean_absolute_difference_as_percent_of_the_mean_size": 2.5, "mean_absolute_difference_in_changes_between_members_as_percent_of_their_mean_size": 10.4}, "RPBE against HSE06": {"on_each_member's_sign": {"agree": 3, "disagree": 0}, "on_each_pair's_order": {"agree": 3, "disagree": 0}, "mean_difference": -0.163, "mean_absolute_difference_as_percent_of_the_mean_size": 8.2, "mean_absolute_difference_in_changes_between_members_as_percent_of_their_mean_size": 14.4}}}, {"quantity": "the reaction energy, in eV", "methods_and_checks": [{"for": ["HF"], "about": "Plane-wave PAW DFT, with waves that fade out about a cutoff of 510 eV and end at 561, the one k-point (¼, ¼, ¼) and 0.01 eV of Gaussian smearing. A learned potential proposed each route, and r²SCAN and HSE06 each relaxed its ends and its elastic band, unless a member's note says otherwise. The other hybrids are single points on HSE06's path, and the other functionals on r²SCAN's. Each member has its own lowest route, so the partner atoms can differ, as well as what the series changes. A route has a start and an end. Each is this route's own local minimum, with the reactants or the products side by side, and their lowest form can lie well under it. A site alone was relaxed once from the clean stack's structure, with no search for lower forms. Against 10 measured activation energies of H₂'s reaction with dangling bonds and of the H's loss, with zero-point terms, HSE06 was 0.35 eV off on average (16% of their size). That missed our marks, but beat predicting no change between like cases. The others' mean misses were: HISS 0.36 eV (17%), r²SCAN 0.39 eV (18%). At the Si and Ge of a channel, its barriers counted from H₂ in the gas were on average 0.33 eV too low (21%), and its energies to free an H atom 0.48 eV too high (18%). Some of the measured barriers count from H₂ dissolved in the oxide, which could move that first error by 0.1 eV (6%) either way. Those are all in Si, SiGe, SiC or SiO₂, and no other material's, passivant's or step's energy was checked."}, {"for": ["H₂", "H₂O"], "about": "Plane-wave PAW DFT, with waves that fade out about a cutoff of 510 eV and end at 561, the one k-point (¼, ¼, ¼) and 0.01 eV of Gaussian smearing. A learned potential proposed each route, and r²SCAN and HSE06 each relaxed its ends and its elastic band, unless a member's note says otherwise. The other hybrids are single points on HSE06's path, and the other functionals on r²SCAN's. Each member has its own lowest route, so the partner atoms can differ, as well as what the series changes. A route has a start and an end. Each is this route's own local minimum, with the reactants or the products side by side, and their lowest form can lie well under it. Against 10 measured activation energies of H₂'s reaction with dangling bonds and of the H's loss, with zero-point terms, HSE06 was 0.35 eV off on average (16% of their size). That missed our marks, but beat predicting no change between like cases. The others' mean misses were: HISS 0.36 eV (17%), r²SCAN 0.39 eV (18%). At the Si and Ge of a channel, its barriers counted from H₂ in the gas were on average 0.33 eV too low (21%), and its energies to free an H atom 0.48 eV too high (18%). Some of the measured barriers count from H₂ dissolved in the oxide, which could move that first error by 0.1 eV (6%) either way. Those are all in Si, SiGe, SiC or SiO₂, and no other material's, passivant's or step's energy was checked."}], "members": [{"member": "HF", "note": "In HSE06 and r²SCAN the program warned that an end may lie above its minimum, which would make the barrier from it too low. In HSE06 the path passes a well of at least 0.20 eV, so it is more than one step, and only one of its tops was climbed. In HSE06 the path dips at least 0.20 eV under its start on that side of the top, so the barrier from that dip is higher.", "HSE06": -0.83, "HISS": -0.9, "r²SCAN": -0.91, "r²SCAN+rVV10": -0.9, "RPBE": -0.82}, {"member": "H₂", "HSE06": -0.11, "HISS": -0.12, "r²SCAN": -0.1, "r²SCAN+rVV10": -0.1, "RPBE": -0.04}, {"member": "H₂O", "note": "In HSE06 and r²SCAN the step between the relaxed ends differs from its name, as Si118–O246 also breaks.", "HSE06": -0.11, "HISS": -0.13, "r²SCAN": -0.23, "r²SCAN+rVV10": -0.24, "RPBE": -0.22}], "agreement": {"margin": 0.05, "all methods": {"on_each_member's_sign": {"agree": 2, "disagree": 0, "too_close_to_tell": 1}, "on_each_pair's_order": {"agree": 2, "disagree": 0, "too_close_to_tell": 1}}, "HISS against HSE06": {"on_each_member's_sign": {"agree": 3, "disagree": 0}, "on_each_pair's_order": {"agree": 2, "disagree": 0, "too_close_to_tell": 1}, "mean_difference": -0.0333, "mean_absolute_difference_as_percent_of_the_mean_size": 9.5, "mean_absolute_difference_in_changes_between_members_as_percent_of_their_mean_size": 8.3}, "r²SCAN against HSE06": {"on_each_member's_sign": {"agree": 3, "disagree": 0}, "on_each_pair's_order": {"agree": 2, "disagree": 0, "too_close_to_tell": 1}, "mean_difference": -0.0633, "mean_absolute_difference_as_percent_of_the_mean_size": 20.0, "mean_absolute_difference_in_changes_between_members_as_percent_of_their_mean_size": 18.1}, "r²SCAN+rVV10 against HSE06": {"on_each_member's_sign": {"agree": 3, "disagree": 0}, "on_each_pair's_order": {"agree": 2, "disagree": 0, "too_close_to_tell": 1}, "mean_difference": -0.0633, "mean_absolute_difference_as_percent_of_the_mean_size": 20.0, "mean_absolute_difference_in_changes_between_members_as_percent_of_their_mean_size": 19.4}, "RPBE against HSE06": {"on_each_member's_sign": {"agree": 2, "disagree": 0, "too_close_to_tell": 1}, "on_each_pair's_order": {"agree": 2, "disagree": 0, "too_close_to_tell": 1}, "mean_difference": -0.01, "mean_absolute_difference_as_percent_of_the_mean_size": 18.1, "mean_absolute_difference_in_changes_between_members_as_percent_of_their_mean_size": 25.0}}}, {"quantity": "the top's height over the separated reactants, with the site neutral, any molecule in the gas and any carrier at the band edge of Si, in eV", "methods_and_checks": [{"for": ["HF"], "about": "Plane-wave PAW DFT, with waves that fade out about a cutoff of 510 eV and end at 561, the one k-point (¼, ¼, ¼) and 0.01 eV of Gaussian smearing. A learned potential proposed each route, and r²SCAN and HSE06 each relaxed its ends and its elastic band, unless a member's note says otherwise. The other hybrids are single points on HSE06's path, and the other functionals on r²SCAN's. Each member has its own lowest route, so the partner atoms can differ, as well as what the series changes. A route has a start and an end. Each is this route's own local minimum, with the reactants or the products side by side, and their lowest form can lie well under it. A site alone was relaxed once from the clean stack's structure, with no search for lower forms. Against 10 measured activation energies of H₂'s reaction with dangling bonds and of the H's loss, with zero-point terms, HSE06 was 0.35 eV off on average (16% of their size). That missed our marks, but beat predicting no change between like cases. The others' mean misses were: HISS 0.36 eV (17%), r²SCAN 0.39 eV (18%). At the Si and Ge of a channel, its barriers counted from H₂ in the gas were on average 0.33 eV too low (21%), and its energies to free an H atom 0.48 eV too high (18%). Some of the measured barriers count from H₂ dissolved in the oxide, which could move that first error by 0.1 eV (6%) either way. Those are all in Si, SiGe, SiC or SiO₂, and no other material's, passivant's or step's energy was checked."}, {"for": ["H₂", "H₂O"], "about": "Plane-wave PAW DFT, with waves that fade out about a cutoff of 510 eV and end at 561, the one k-point (¼, ¼, ¼) and 0.01 eV of Gaussian smearing. A learned potential proposed each route, and r²SCAN and HSE06 each relaxed its ends and its elastic band, unless a member's note says otherwise. The other hybrids are single points on HSE06's path, and the other functionals on r²SCAN's. Each member has its own lowest route, so the partner atoms can differ, as well as what the series changes. A route has a start and an end. Each is this route's own local minimum, with the reactants or the products side by side, and their lowest form can lie well under it. Against 10 measured activation energies of H₂'s reaction with dangling bonds and of the H's loss, with zero-point terms, HSE06 was 0.35 eV off on average (16% of their size). That missed our marks, but beat predicting no change between like cases. The others' mean misses were: HISS 0.36 eV (17%), r²SCAN 0.39 eV (18%). At the Si and Ge of a channel, its barriers counted from H₂ in the gas were on average 0.33 eV too low (21%), and its energies to free an H atom 0.48 eV too high (18%). Some of the measured barriers count from H₂ dissolved in the oxide, which could move that first error by 0.1 eV (6%) either way. Those are all in Si, SiGe, SiC or SiO₂, and no other material's, passivant's or step's energy was checked."}], "members": [{"member": "HF", "note": "In HSE06 and r²SCAN the program warned that an end may lie above its minimum, which would make the barrier from it too low. In HSE06 the path passes a well of at least 0.20 eV, so it is more than one step, and only one of its tops was climbed. In HSE06 the path dips at least 0.20 eV under its start on that side of the top, so the barrier from that dip is higher.", "HSE06": 1.21, "HISS": 1.25, "r²SCAN": 0.91, "r²SCAN+rVV10": 0.74, "RPBE": 1.41}, {"member": "H₂", "HSE06": 3.02, "HISS": 3.18, "r²SCAN": 2.94, "r²SCAN+rVV10": 2.83, "RPBE": 3.19}, {"member": "H₂O", "note": "In HSE06 and r²SCAN the step between the relaxed ends differs from its name, as Si118–O246 also breaks.", "HSE06": 2.3, "HISS": 2.41, "r²SCAN": 2.06, "r²SCAN+rVV10": 1.81, "RPBE": 2.72}], "agreement": {"margin": 0.05, "all methods": {"on_each_member's_sign": {"agree": 3, "disagree": 0}, "on_each_pair's_order": {"agree": 3, "disagree": 0}}, "HISS against HSE06": {"on_each_member's_sign": {"agree": 3, "disagree": 0}, "on_each_pair's_order": {"agree": 3, "disagree": 0}, "mean_difference": 0.103, "mean_absolute_difference_as_percent_of_the_mean_size": 4.7, "mean_absolute_difference_in_changes_between_members_as_percent_of_their_mean_size": 6.6}, "r²SCAN against HSE06": {"on_each_member's_sign": {"agree": 3, "disagree": 0}, "on_each_pair's_order": {"agree": 3, "disagree": 0}, "mean_difference": -0.207, "mean_absolute_difference_as_percent_of_the_mean_size": 9.5, "mean_absolute_difference_in_changes_between_members_as_percent_of_their_mean_size": 12.2}, "r²SCAN+rVV10 against HSE06": {"on_each_member's_sign": {"agree": 3, "disagree": 0}, "on_each_pair's_order": {"agree": 3, "disagree": 0}, "mean_difference": -0.383, "mean_absolute_difference_as_percent_of_the_mean_size": 17.6, "mean_absolute_difference_in_changes_between_members_as_percent_of_their_mean_size": 16.6}, "RPBE against HSE06": {"on_each_member's_sign": {"agree": 3, "disagree": 0}, "on_each_pair's_order": {"agree": 3, "disagree": 0}, "mean_difference": 0.263, "mean_absolute_difference_as_percent_of_the_mean_size": 12.1, "mean_absolute_difference_in_changes_between_members_as_percent_of_their_mean_size": 13.8}}}]}